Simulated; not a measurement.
{"formula": "Rb3CuF6", "space_group": "I4/m", "property": "band gap", "method": {"name": "HSE06, without phonons or spin–orbit coupling", "program": "dft", "known_error": "In our tests on 44 magnetic insulators of 3d metals, HSE06 missed the measured gap, mostly an edge of absorption, by 0.7 eV on average, and was usually too wide."}, "notes": ["Whether the gap is direct is judged in the zone of the magnetic cell, which is twice as large as the crystal's primitive cell and folds its bands.", "Excitations within a partly filled d shell can absorb light far below this gap.", "The remaining notes are on the crystal's structure and ground state.", "r²SCAN can choose the wrong magnetic order, or give one to a crystal that really has none."], "structure": {"cell": {"a": 6.26, "c": 9.111}, "sites": [["Rb", "2a", 0, 0, 0], ["Rb", "4d", 0, 0.5, 0.25], ["Cu", "2b", 0, 0, 0.5], ["F", "4e", 0, 0, 0.2912], ["F", "8h", 0.236, 0.3524, 0]], "relaxed_in": "r²SCAN", "starting_structure": "a calculated one from the Alexandria database"}, "values": {"band_gap_eV": 4.31, "gap_type": "indirect, but nearly direct", "least_direct_gap_eV": 4.33}, "ground_state": {"method": "r²SCAN", "program": "dft", "energy_above_hull_meV_per_atom": 0, "band_gap_eV": 2.3, "magnetic_order": "antiferromagnetic"}, "run_times": {"this_property": ["HSE06 single point with band energies (20 atoms, 24 k-points, bands at 6 k-points, spin-polarised): 35 s on 16 vCPUs (AMD EPYC)."]}}